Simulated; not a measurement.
{"formula": "Rb2NaInBi2", "space_group": "Ibam", "property": "relaxed structure and formation energy", "method": {"name": "r²SCAN+rVV10", "program": "dft"}, "notes": ["A learned potential took the relaxation's first steps, and DFT finished it. No distortion of lower symmetry was looked for, except any that an order of spins or orbitals brings, so the crystal may be unstable against one.", "The values with spin–orbit coupling rest on a further run, with no atom moved. All the others leave it out.", "The hull is built from a list of measured and predicted phases of these elements, in the same method. Most of those were relaxed by a learned potential and then loosely by DFT, which in a few left the potential's cell as it was.", "Without spin–orbit coupling, which lowers free atoms of Tl, Pb, Bi and Po, the cohesive energy is too high.", "The formation energy is relative to bcc Rb, bcc Na, fcc In and rhombohedral Bi.", "Our list of phases has no other structure of this formula, so none was compared.", "Its two gaps alone don't show whether spin–orbit coupling has inverted the bands.", "Without spin–orbit coupling, the gap in r²SCAN+rVV10 of a compound of Pb, Bi or Po can be far wider than the real one, as it is in PbTe and Bi₂Te₃.", "With spin–orbit coupling a gap in r²SCAN+rVV10 is usually too narrow, unless the bands are inverted, so it needn't be nearer the real one than the gap without."], "caution": "Some of these results are doubtful; see the notes after them.", "values": {"formation_energy_eV_per_atom": -0.528, "energy_above_hull_meV_per_atom": 0, "cohesive_energy_eV_per_atom": 2.28, "band_gap_eV": 0.52, "gap_is_direct": false, "least_direct_gap_eV": 0.54, "density_g_per_cm3": 5.31, "volume_Å3_per_atom": 37.84, "magnetic_order": "none", "formation_energy_with_spin_orbit_eV_per_atom": -0.523, "band_gap_with_spin_orbit_eV": 0.05, "least_direct_gap_with_spin_orbit_eV": 0.07, "dimensions_of_bonding": 3, "is_polar": false, "nearest_neighbours_Å": {"In–Bi": 3.0, "Na–Bi": 3.24, "Rb–Bi": 3.72}, "neighbours": {"Rb": "5 Bi at 3.72 to 3.95 Å, 2 Na at 3.81 Å, 2 In at 3.89 Å and 4 Rb (2 at 4.56 and 2 at 4.58 Å) [1 more Bi at 4.57 Å]", "Na": "4 Bi at 3.24 Å, 2 In at 3.67 Å, 2 Na at 3.69 Å and 4 Rb at 3.81 Å", "In": "4 Bi at 3.00 Å, 2 Na at 3.67 Å, 2 In at 3.69 Å and 4 Rb at 3.89 Å", "Bi": "2 In at 3.00 Å, 2 Na at 3.24 Å and 5 Rb at 3.72 to 3.95 Å [1 more Rb at 4.57 Å]"}, "lowest_mixture_of_other_formulas": [{"formula": "Rb3InBi2", "space_group": "Ibam", "share_of_atoms": 0.333, "formation_energy_eV_per_atom": -0.482, "structure_is_from": "Alexandria"}, {"formula": "RbInBi", "space_group": "C2/m", "share_of_atoms": 0.333, "formation_energy_eV_per_atom": -0.426, "structure_is_by_analogy": true}, {"formula": "Na3Bi", "space_group": "P6_3/mmc", "share_of_atoms": 0.222, "formation_energy_eV_per_atom": -0.495, "structure_is_from": "the Materials Project"}, {"formula": "RbBi", "space_group": "P2_1/c", "share_of_atoms": 0.111, "formation_energy_eV_per_atom": -0.483, "structure_is_from": "the Materials Project"}], "energy_above_that_mixture_meV_per_atom": -62}, "structure": {"cell": {"a": 7.336, "b": 16.797, "c": 7.371}, "sites": [["Rb", "8j", 0.2386, 0.1693, 0], ["Na", "4a", 0, 0, 0.25], ["In", "4b", 0.5, 0, 0.25], ["Bi", "8j", 0.2224, 0.3978, 0]], "relaxed_in": "r²SCAN+rVV10", "before_relaxation": {"source": "a calculated one, made by putting other elements into a structure from the Materials Project or the Crystallography Open Database and relaxing it with the learned potential PET-OMat", "space_group": "Ibam", "cell": {"a": 7.512, "b": 17.099, "c": 7.554}, "sites": [["Rb", "8j", 0.2427, 0.1682, 0], ["Na", "4a", 0, 0, 0.25], ["In", "4b", 0.5, 0, 0.25], ["Bi", "8j", 0.2207, 0.3979, 0]]}}, "notes_on_the_results": {"notes": ["With a gap as narrow as this crystal's, r²SCAN+rVV10 can put the wrong valley lowest, as it does in Ge.", "The relaxed crystal is itself among the listed phases, one from OQMD.", "No moments survive from a start with parallel spins.", "The band gap is indirect, from the zone-boundary point k = (0, 1, 0) to Γ. The least direct gap lies at Γ. Here k is in the reciprocal axes of the conventional cell."], "on_the_method": {"known_error": "On compounds with a large volume per atom in our tests, it missed measured formation enthalpies by 0.06 eV per atom and volumes by 1.7% on average. Its competing phases and elements may have used any of our builds. Put on one zero, their energies agreed within 0.13 meV per atom in nine of ten, but about one magnetic run in fifty ended in another state."}}, "run_times": {"relaxation_and_ground_state": ["The learned potential PET-MAD, first guess at the structure, which DFT may not use (12 atoms): 9 s on 4 vCPUs (AMD EPYC).", "r²SCAN+rVV10 single point, 2 runs (12 atoms): 13 s (32 k-points) and 28 s (3×3×3 k-mesh, spin-polarised) on 4 vCPUs (Intel Xeon).", "r²SCAN+rVV10 relaxation, 2 runs (12 atoms): 12 s (75 k-points, 2 steps) and 15 s (48 k-points, 6 steps) on 16 vCPUs (Intel Xeon).", "r²SCAN+rVV10 single point with band energies (12 atoms, 72 k-points, bands at 55 k-points): 10 s on 16 vCPUs (Intel Xeon).", "r²SCAN+rVV10 single point with band energies (12 atoms, 72 k-points, bands at 8 k-points): 21 s on 4 vCPUs (Intel Xeon).", "r²SCAN+rVV10+SOC single point with band energies, 2 runs (12 atoms, 32 k-points): 16 s (bands at 10 k-points) and 39 s (with a search for the band edges over many further k-points) on 16 vCPUs (Intel Xeon).", "Together these used 29 vCPU-minutes."]}}